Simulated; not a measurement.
{"formula": "YNiC2", "space_group": "Amm2", "property": "relaxed structure and ground state", "method": {"name": "r²SCAN+D3", "program": "dft", "in_general": "The crystal is relaxed with density functional theory in a plane-wave PAW code, using r²SCAN+D3, with spin. That is r²SCAN, a meta-GGA functional, with the D3(BJ) correction for dispersion forces. DFT starts from a learned potential's guess (PET-MAD or PET-OMat) where that lies near the starting structure, and from the starting structure too where the guess goes far. A few collinear magnetic orders are tried wherever a moment survives, and the relaxation keeps the starting symmetry unless such an order lowers it. All this is at 0 K, for perfectly ordered crystals, without zero-point energy, spin–orbit coupling or a Hubbard U. D3 adds an attraction between pairs of atoms, whose strength goes by their elements and their numbers of neighbours. It is used with Becke–Johnson damping and without its three-body term. D4 has one, but its pair terms differ too, since they depend on charges and have other fitted numbers. In the binding between layers, chains or molecules, that difference outweighed the triples in about half of 38 crystals that we compared. For some elements the pairs' strength can change abruptly with the number of neighbours, which put steps of up to 75 meV per atom in the energies of their measured crystals as we scaled the cells. Such steps turned up with Cr, Mn, Fe, Co, Ni, Ge, Mo, Tc, Ru, Pd, In, Sn, W, Re, Tl and Pb, though seldom with some of them."}, "notes": ["The dispersion term of r²SCAN+D3 can change abruptly with an atom's number of neighbours. As we scaled measured crystals' cells, this put steps of up to 15 meV per atom in the energies of some with Ni. We didn't check this crystal or its elements' references for such a step. One could make its cell and energy wrong."], "values": {"volume_Å3_per_atom": 11.96, "density_g_per_cm3": 5.96, "formation_energy_eV_per_atom": -0.448, "band_gap_eV": 0.0, "magnetic_order": "none"}, "structure": {"cell": {"a": 3.587, "b": 4.473, "c": 5.962}, "sites": [["Y", "2a", 0, 0, 0], ["Ni", "2b", 0.5, 0, 0.3904], ["C", "4e", 0.5, 0.1527, 0.7]], "relaxed_in": "r²SCAN+D3", "starting_structure": "a calculated one from the Materials Project", "before_relaxation": {"space_group": "Amm2", "cell": {"a": 3.611, "b": 4.486, "c": 5.982}, "sites": [["Y", "2a", 0, 0, 0], ["Ni", "2b", 0.5, 0, 0.3897], ["C", "4e", 0.5, 0.1526, 0.6999]]}}, "notes_on_the_results": {"notes": ["Relaxed YNiC₂: space group Amm2, 4 atoms in the primitive cell, 11.96 Å³ per atom, 5.96 g/cm³", "Neighbours: Y has 8 C (4 at 2.62 and 4 at 2.66 Å) and 6 Ni at 2.94 Å. Ni has 4 C (2 at 1.92 and 2 at 1.97 Å) and 6 Y at 2.94 Å. C has 1 C at 1.37 Å, 2 Ni at 1.92 and 1.97 Å and 4 Y (2 at 2.62 and 2 at 2.66 Å). The shortest Y–Y distance is 3.59 Å and Ni–Ni 3.59 Å.", "Formation energy: −0.448 eV per atom, from hcp Y (space group P6_3/mmc, ferromagnetic in r²SCAN+D3, unlike the real metal; the moments lower it by about 40 meV per atom), ferromagnetic fcc Ni (space group Fm-3m) and graphite (space group P6_3/mmc).", "Magnetism: no moments. No lower state came from starting with parallel spins.", "Band gap (r²SCAN+D3): none, so it is a metal. The density of states at the Fermi level, averaged over about 0.1 eV, is 0.27 per eV per atom."]}, "run_times": {"this_calculation": ["r²SCAN+D3 single point, 4 runs (4 atoms): from 13 s (640 k-points, light settings) to 18 s (640 k-points, spin-polarised, light settings) on 4 vCPUs (Intel Xeon), summing to 58 s.", "r²SCAN+D3 relaxation (4 atoms, 800 k-points, 5 steps): 30 s on 4 vCPUs (Intel Xeon).", "r²SCAN+D3 relaxation (4 atoms, 4,500 k-points, 4 steps): 19 s on 16 vCPUs (AMD EPYC).", "r²SCAN+D3 single point with band energies (4 atoms, 972 k-points, bands at 662 k-points): 12 s on 4 vCPUs (AMD EPYC).", "s-dftd3, D3 dispersion energies at several volumes (4 atoms): 1 s on 4 vCPUs (AMD EPYC).", "Together these used 12 vCPU-minutes."]}}